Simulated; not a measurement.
{"formula": "ZnS", "space_group": "F-43m", "property": "the optical frequencies, with the atoms that move in each", "method": {"name": "lattice dynamics at Γ, starting from the crystal as relaxed in r²SCAN+rVV10", "program": "our DFT code", "run_in": "r²SCAN+rVV10", "as_run": ["Our DFT code calculated the vibrations at Γ from displacements in r²SCAN+rVV10, for the relaxed crystal."], "in_general": "The harmonic frequencies at the zone centre of the primitive cell are calculated in the ground state's own method and magnetic order, for a metal or an insulator. They leave out the longitudinal shift, anharmonicity and the rest of the zone, so they can't show that a crystal is stable. Against 15 or more crystals' measurements, r²SCAN's and HSE06's highest frequency was typically 2 or 3% off, more if soft. Our DFT code gives the force constants, or VASP the forces on displaced atoms, from which our own scripts take them. The scripts impose the crystal's symmetry and the acoustic sum rule, and find the modes."}, "notes": ["Our DFT code calculated the vibrations at Γ from displacements in r²SCAN+rVV10, for the relaxed crystal."], "values": {"lowest_optical_vibration_at_Γ_in_cm⁻¹": 279, "highest_vibration_at_Γ_without_the_longitudinal_shift_in_cm⁻¹": 279}, "structure": {"cell": {"a": 5.369}, "sites": [["Zn", "4a", 0, 0, 0], ["S", "4c", 0.25, 0.25, 0.25]], "relaxed_in": "r²SCAN+rVV10", "starting_structure": "a measured one from the Crystallography Open Database"}, "notes_on_the_results": {"notes": ["Optical vibrations at Γ in cm⁻¹: 279 (×3). Its kinetic energy is 67% S and 33% Zn. In a polar crystal these are the transverse frequencies.", "Each element's frequency in cm⁻¹, if one of its atoms moved in every primitive cell, all in step, with the other atoms held, as a root mean square over sites and directions: Zn 160 and S 229. That leaves out the forces between an atom and its own copies, the nearest 3.8 Å away, so an atom that moved alone could be far faster. The root mean square of all the frequencies at Γ, with the three acoustic ones as zero, is 197 cm⁻¹."]}, "run_times": {"this_calculation": ["Our DFT code, r²SCAN+rVV10 finite-difference Γ-point phonons with their ground state (2 atoms, 7×7×7 k-mesh): 13 s on 4 vCPUs (Intel Xeon)."]}}